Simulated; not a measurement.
{"formula": "CaIr6In6", "space_group": "Immm", "property": "electric field gradients and quadrupole couplings", "method": {"name": "r²SCAN", "program": "dft", "known_error": "These runs use's own PAW data, which differ from the ground state's."}, "notes": ["The gradients are for atoms at rest. Vzz is the tensor's principal value of largest size. A coupling is the size of eQVzz/h, for the isotope's tabulated quadrupole moment Q (Stone, IAEA, INDC(NDS)-0833, 2021). A site's number counts its element's sites in the structure's order.", "Spin–orbit coupling is left out, which can move the gradients at and beside Ir and In. In our tests it moved some heavy elements' by next to nothing, and Bi's in Bi₂Se₃ by over half."], "caution": "Some of these results are doubtful; see the notes after them.", "values": {"sites": {"Ca": {"Vzz_1e21_V_per_m2": -0.39, "asymmetry": 0.32, "isotope": "43Ca", "quadrupole_coupling_size_MHz": 0.386, "highest_NQR_line_MHz": 0.082}, "Ir1": {"Vzz_1e21_V_per_m2": -21.5, "asymmetry": 0.21, "Vzz_axis": "along c", "isotope": "191Ir", "quadrupole_coupling_size_MHz": 425, "highest_NQR_line_MHz": 214}, "Ir2": {"Vzz_1e21_V_per_m2": -21.0, "asymmetry": 0.16, "Vzz_axis": "at 51° to its shortest bond (to In)", "isotope": "191Ir", "quadrupole_coupling_size_MHz": 414, "highest_NQR_line_MHz": 208}, "In1": {"Vzz_1e21_V_per_m2": 8.6, "asymmetry": 0.3, "isotope": "115In", "quadrupole_coupling_size_MHz": 161, "highest_NQR_line_MHz": 26.6}, "In2": {"Vzz_1e21_V_per_m2": -19.5, "asymmetry": 0.32, "isotope": "115In", "quadrupole_coupling_size_MHz": 364, "highest_NQR_line_MHz": 60.1}, "In3": {"Vzz_1e21_V_per_m2": -19.5, "asymmetry": 0.36, "isotope": "115In", "quadrupole_coupling_size_MHz": 364, "highest_NQR_line_MHz": 60.0}}}, "structure": {"cell": {"a": 5.591, "b": 8.945, "c": 9.646}, "sites": [["Ca", "2a", 0, 0, 0], ["Ir", "4h", 0, 0.2571, 0.5], ["Ir", "8k", 0.25, 0.25, 0.25], ["In", "4g", 0, 0.3368, 0], ["In", "4i", 0, 0, 0.3393], ["In", "4j", 0.5, 0, 0.1738]], "relaxed_in": "r²SCAN", "starting_structure": "a calculated one from the Alexandria database"}, "ground_state": {"method": "r²SCAN", "program": "dft", "energy_above_hull_meV_per_atom": 65, "magnetic_order": "none"}, "notes_on_the_results": {"notes": ["By Löwdin's projections in the DFT code, Ir1's d orbitals hold 8.12 electrons, and dxy + dx²−y² − (dxz + dyz)/2 − dz² is +0.19, with z along the axis of Vzz; Ir2's d orbitals hold 8.13 electrons, and dxy + dx²−y² − (dxz + dyz)/2 − dz² is +0.19, with z along the axis of Vzz. These counts move charge from anions to cations, so they compare only between sites with like neighbours, and to about 0.03 electron. A positive imbalance makes Vzz more positive, but uneven p orbitals, which aren't counted, often outweigh it.", "The gradient at Ir1 and Ir2 is less sure than the known error says.", "At Ca, In1, In2 and In3, a coarser mesh of k-points may change the gradient by up to a quarter, or by 0.04 × 10²¹ V/m² where it is small."]}, "run_times": {"this_property": ["r²SCAN single point with electric field gradients (13 atoms, 768 k-points): 76 s on 4 vCPUs (Intel Xeon).", "r²SCAN single point with electric field gradients on a coarser k-mesh as a check (13 atoms, 360 k-points): 60 s on 4 vCPUs (Intel Xeon).", "r²SCAN single point (13 atoms, 360 k-points): 20 s on 16 vCPUs (Intel Xeon).", "Together these used 14 vCPU-minutes."]}}